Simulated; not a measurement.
{"formula": "C", "space_group": "R-3m", "property": "vacancy", "of": {"defect": "C vacancy", "charge": 0}, "method": {"name": "r²SCAN+rVV10 supercell, relaxed in a fixed cell", "program": "dft", "known_error": "In 25 pure metals the vacancy's energy was 0.3 eV from the measured one on average and up to 1.1 eV off; no alloy or metallic compound was checked, and of magnetic compounds only two oxides, whose O vacancies were 0.3 and 0.9 eV too high."}, "notes": ["It is in a supercell of 98 atoms that repeats every 10.0 Å."], "caution": "The crystal's structure or ground state is in some doubt; see the notes after the results.", "values": {"formation_energy_with_its_atom_put_in_its_element_eV": 8.35, "the_same_with_no_atom_moved_eV": 8.72, "element_as": "graphite (space group P6_3/mmc)", "change_of_net_moment_muB": 0.0}, "measured": ["Measured on C (graphite, P63/mmc): vacancy formation energy 7 eV."], "structure": {"cell": {"a": 2.455, "c": 10.049}, "sites": [["C", "6c", 0, 0, 0.1667]], "relaxed_in": "r²SCAN+rVV10", "starting_structure": "a measured one from the Crystallography Open Database"}, "ground_state": {"method": "r²SCAN+rVV10", "program": "dft", "energy_above_hull_meV_per_atom": 0, "magnetic_order": "none"}, "notes_on_the_results": {"notes": ["Relaxing moves the nearest atoms: 3 C by 0.02 Å outwards on average.", "A learned potential (PET-OMat) gave DFT its first guess, and found no other low minimum by pushing the atoms around this vacancy.", "The remaining notes are on the crystal's structure and ground state.", "The ground state's bands, in r²SCAN+rVV10, touch or overlap only slightly, and that functional can close a real gap."]}, "run_times": {"this_property": ["The learned potential PET-OMat, relaxations of a supercell with a vacancy (97 atoms, 1 defect position): 2.1 min on 16 vCPUs (AMD EPYC).", "r²SCAN+rVV10 relaxation in a fixed cell, 2 runs (3×3×3 k-mesh): 3.6 min (97 atoms, 5 steps) and 5.0 min (98 atoms, 4 steps) on 16 vCPUs.", "r²SCAN+rVV10 single point, 4 runs (97 atoms): from 52 s (4×4×4 k-mesh) to 4.1 min (3×3×3 k-mesh, spin-polarised) on 16 vCPUs, summing to 8.5 min.", "r²SCAN+rVV10 single point, 2 runs (2 atoms): 3 s (3,136 k-points) and 3 s (1,323 k-points) on 4 vCPUs (Intel Xeon).", "Together these used 5.2 vCPU-hours.", "Its runs, timed or not, include those on the perfect crystal, but not any shared ones behind its element's energy."]}}